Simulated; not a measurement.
{"what": "the Si 2p and N 1s XPS lines at a defect", "defect": "a vacancy of N", "place": "4.6 Å into the amorphous Si₃N₄ from interface 1, Si₃N₄ under SiO₂", "stack": "SiO₂ on Si₃N₄", "series": ["XPS lines: the N vacancy in a stack of SiO₂ on Si₃N₄, by its depth at interface 1, Si₃N₄ under SiO₂"], "model": "The clean cell has 264 atoms and is 11.3 × 11.3 Å in the plane. It repeats 14 Å of amorphous Si₃N₄ and 12 Å of amorphous SiO₂, with no vacuum. The two glasses are one small, fully bonded network, of about 2.8 g/cm³ in the nitride and 2.3 in the oxide. 7% of the nitride's atoms are H, which its band edges and permittivity leave out. The cell is one of 48 networks that were annealed by switching bonds under a model of springs, with 11 H atoms on chosen sorts of site. The learned potential PET-MAD relaxed the lowest, and r²SCAN chose among eight for a low energy, a clean gap and a usual density. The cell was aged until 47 anneals and pushes with PET-MAD proposed nothing that r²SCAN put 0.01 eV lower. r²SCAN then relaxed its atoms and its period. A real interface has many local structures, and this is only one.", "method": "XPS binding energies by ΔSCF in VASP 6.6.1, with plane waves to 420 eV and PAW potentials, in the screened hybrid HSE06, the meta-GGA r²SCAN and the GGA PBEsol, each self-consistent. A binding energy is the total energy with one core electron taken from one atom, less the ground state's, with the atoms held. The valence electrons relax about the hole. The hole is spherical and has no spin, and the other core electrons are frozen, so there are no multiplets, spin–orbit splittings, satellites or widths. The structures were relaxed beforehand in our DFT code's HSE06. The runs have the one k-point (¼, ¼, ¼). The electron leaves the cell, and the hole's periodic images are removed by this study's own solution of Komsa and Pasquarello's model, with the layers' calculated optical permittivities. That leaves a lone hole at its nearest interface, with the thick layer on each side going on for ever, and with any layer of under 8.5 Å between them as it is. No layer has free carriers. The defect has the lowest form that a search found near its site, from starts that were built by rule or proposed by learned potentials. It's named as it was built, and its bonds show what it became. Only a few of the added and near atoms have a hole. Most near ones were picked for a bond to an added atom or for the largest change of their potential in our DFT code, so they aren't typical. Each charge has the spin that a search for lower electronic states found in our DFT code, and keeps it with the hole. Of the charges that stayed at the defect, those given are up to three that HSE06 has lowest as the Fermi level crosses the gap of amorphous Si₃N₄, with the one at its top, and the neutral one of a bare O vacancy. None under −4 was tried, and those over +4 only for some impurities and added protons. The defect's own images are removed by that model too, with static permittivities, and its cell is lined up with the clean stack at the far atoms. The PAW files are H, N, O and Si_GW. VASP's warning from BRMIX comes once, as a charged cell's run starts from neutral atoms' densities, and is harmless there. Where mixing didn't settle, a run went on by direct minimisation, and any error from FEXCP is that first try's.", "known_errors": "Against measurements, this study's HSE06 values (r²SCAN's at metals) were off on average by 0.32 eV (28.4%) in 55 shifts of atoms at interfaces or defects (with the right sign in 50 of the 51 of 0.3 eV or more), 0.33 eV (12.1%) in 16 shifts between layers (with the right sign in 16 of the 16 of 0.3 eV or more) and 0.42 eV (42% of a typical shift of 1 eV) in 38 lines counted from another element's or from a metal's Fermi level. Our marks are 25% with nine right signs in ten for each of the first two groups, and 0.5 eV for the third. By those, the first misses. Without GeO₂'s values, whose miss led us to change Ge's PAW file, the first group was 0.29 eV (26.6%) off, and the first misses. 49 more measured values have no calculated one. A measured peak's assignment to a bonding is itself often inferred, and some were measured on another shell, as Ga's and Ge's 3d. Of the shifts in the first two groups, Si's 36 were 0.20 eV (10.8%) off. As a test of the frozen core, HSE06's shifts between gas molecules were set against all-electron ΔSCF in PySCF: Si 2p was, on average over 5 shifts, 0.26 eV (12%) too large; N 1s was, on average over 5 shifts, 0.07 eV (2%) off. In r²SCAN, a cell of twice the area moved six shifts in three clean stacks by up to 0.04 eV (4% of a shift of 1 eV), and a 4 × 4 mesh of k-points by up to 0.01. A shift between two layers includes this model's interface dipole. Its error can only be judged from the band offsets, which have the functional's own error too. In our DFT code's HSE06 its barrier for holes from amorphous Si₃N₄ into amorphous SiO₂, as a mean over its interfaces, is 0.28 eV (11%) under one laboratory's measurement. Over this study's defects the size checks average 0.02, 0.03 and 0.07 eV at charges 0, ±1 and ±2 (about 9, 3 and 6% of the initial-state changes), though far-reaching forms have none. At ±3 and ±4, where few have one, the correction for the defect's images averages 0.4 eV (25%). No higher charge has one, so those are the least sure. ", "notes": ["With the defect in charge −2, Si185 lies 1.7 Å from its own site in the clean stack.", "With the defect in charge −3, Si185 lies 1.8 Å from its own site in the clean stack.", "The Fermi levels given are this cell's. With the changes of HSE06's energies in a cell of twice the area, another charge is the lowest over 10% of the gap.", "An unpaired electron splits the lines of the atoms that it lies on, and the values are of the mean."], "conventions": "A shift is positive where the binding energy is higher, and counts from a layer's mean line in the clean stack: Si 2p and N 1s from that of the amorphous Si₃N₄. A mean line is that of the layer's regular inner atoms, with their mean initial state and the mean screening of up to three of them. A shift's initial-state part is that of the core's Kohn–Sham level in the ground state, and its final-state part is the rest, which comes from how the hole is screened. Each binding energy is calculated as a difference from the same line in a gas, and put on an absolute scale by the measured Si 2p at 107.3 eV in SiH₄ (as given in Ozaki, arXiv:1607.05544, 2016) and N 1s at 405.56 eV in NH₃ (as given in Huang, J. Chem. Theory Comput., 20, 7990, 2024). A shift uses no measured value. The valence edge of amorphous Si₃N₄ is its bulk's, at the layer's middle in the clean stack, in each functional's own bands, and a crystal's includes spin–orbit coupling. Its distance from this cell's last filled level is our DFT code's, with r²SCAN's for PBEsol. A measurement from the Fermi level is higher by that level's height over the edge. An IAO charge is an atom's charge in our DFT code's intrinsic atomic orbitals, in HSE06, without the hole. Atoms keep their numbers in the clean stack. A depth counts from the plane that divides two layers, which an interface's own atoms can lie on either side of. Both interfaces are Si₃N₄ under SiO₂. Added atoms follow the last. A change is an atom's binding energy with the defect, less its own in the clean stack. Places in Å count from the defect's centre, with z across the layers. A size check is what a cell of twice the area, relaxed again, would add to a line's initial-state part, going by the potential at that atom in our DFT code's HSE06. The values don't include it.", "mean_lines_of_the_clean_stack": [{"line": "Si 2p", "layer": "amorphous Si₃N₄", "inner_atoms": 32, "of_which_a_hole_counts_in_the_mean": 3, "shift_eV": "the zero", "Si 2p binding energy from the valence edge of amorphous Si₃N₄, eV": {"HSE06": 100.42, "r²SCAN": 100.98, "PBEsol": 101.09}, "standard_deviation_of_their_initial_state_shifts_in_PBEsol_eV": 0.3, "slope_of_the_layer's_initial_state_shifts_along_z_in_PBEsol_eV_per_nm": 0.0, "part of the line that is screening by the other layers, in the continuum model, eV": 0.04}, {"line": "N 1s", "layer": "amorphous Si₃N₄", "inner_atoms": 42, "of_which_a_hole_counts_in_the_mean": 3, "shift_eV": "the zero", "N 1s binding energy from the valence edge of amorphous Si₃N₄, eV": {"HSE06": 395.91, "r²SCAN": 396.47, "PBEsol": 396.85}, "standard_deviation_of_their_initial_state_shifts_in_PBEsol_eV": 0.38, "slope_of_the_layer's_initial_state_shifts_along_z_in_PBEsol_eV_per_nm": 0.0, "part of the line that is screening by the other layers, in the continuum model, eV": 0.05}, {"line": "Si 2p", "layer": "amorphous SiO₂", "inner_atoms": 17, "of_which_a_hole_counts_in_the_mean": 3, "shift_eV": {"HSE06": 1.57, "r²SCAN": 1.61, "PBEsol": 1.51}, "Si 2p binding energy from the valence edge of amorphous Si₃N₄, eV": {"HSE06": 101.99, "r²SCAN": 102.59, "PBEsol": 102.6}, "standard_deviation_of_their_initial_state_shifts_in_PBEsol_eV": 0.21, "slope_of_the_layer's_initial_state_shifts_along_z_in_PBEsol_eV_per_nm": 0.02, "part of the line that is screening by the other layers, in the continuum model, eV": -0.1}], "the_same_atoms_in_the_clean_stack": [{"atom": "Si185", "place": "6.0 Å into the amorphous Si₃N₄ from interface 1", "bonds_angstrom": {"N35": 1.717, "N31": 1.747, "N70": 1.758, "N60": 1.761}, "iao_charge": 1.47, "Si 2p shift, eV": {"HSE06": 0.04, "r²SCAN": 0.04, "PBEsol": 0.06}, "parts_of_PBEsol's_shift_eV": {"initial_state": 0.05, "final_state": 0.01}}, {"atom": "N63", "place": "6.4 Å into the amorphous Si₃N₄ from interface 1", "bonds_angstrom": {"Si139": 1.68, "Si129": 1.69, "Si115": 1.772}, "bond_angles_degrees": [84, 88, 153], "iao_charge": -1.19, "N 1s shift, eV": {"HSE06": -0.93, "r²SCAN": -0.92, "PBEsol": -0.86}, "parts_of_PBEsol's_shift_eV": {"initial_state": -0.98, "final_state": 0.12}}, {"atom": "Si131", "place": "6.9 Å into the amorphous Si₃N₄ from interface 1", "bonds_angstrom": {"N50": 1.673, "N60": 1.753, "N70": 1.81, "N2": 1.817}, "iao_charge": 1.51, "Si 2p shift, eV": {"HSE06": 0.56, "r²SCAN": 0.55, "PBEsol": 0.52}, "parts_of_PBEsol's_shift_eV": {"initial_state": 0.53, "final_state": -0.01}}], "with_the_defect": [{"charge": "+1", "net_spin_moment_mu_B": 0, "Fermi levels at which our DFT code's HSE06 has it lowest of the charges that stayed at the defect, in eV over the valence edge of amorphous Si₃N₄ where that layer comes nearest, in a gap of 4.44 eV": [0.36, 2.68], "place": "4.6 Å into the amorphous Si₃N₄ from interface 1", "new_bonds_angstrom": {"N32–Si144": 1.76, "N82–Si125": 1.84, "Si103–Si185": 2.42}, "broken_bonds_angstrom": {"N32–Si125": 2.81}, "atoms_with_a_hole": [{"atom": "Si185", "which": "1.6 Å from the defect's centre", "place": "5.9 Å into the amorphous Si₃N₄ from interface 1", "bonds_angstrom": {"N31": 1.759, "N60": 1.79, "N70": 1.801, "Si103": 2.423}, "iao_charge": 1.11, "Si 2p shift, eV": {"HSE06": -0.04, "r²SCAN": -0.09, "PBEsol": -0.03}, "parts_of_PBEsol's_shift_eV": {"initial_state": 0.29, "final_state": -0.32}, "change_eV": {"HSE06": -0.08, "r²SCAN": -0.14, "PBEsol": -0.09}, "parts_of_PBEsol's_change_eV": {"initial_state": 0.24, "final_state": -0.33}, "size_check_eV": 0.08}, {"atom": "N63", "which": "2.8 Å from the defect's centre", "place": "6.5 Å into the amorphous Si₃N₄ from interface 1", "bonds_angstrom": {"Si139": 1.672, "Si129": 1.691, "Si115": 1.777}, "bond_angles_degrees": [84, 87, 155], "iao_charge": -1.19, "N 1s shift, eV": {"HSE06": -0.78, "r²SCAN": -0.78, "PBEsol": -0.72}, "parts_of_PBEsol's_shift_eV": {"initial_state": -0.77, "final_state": 0.05}, "change_eV": {"HSE06": 0.15, "r²SCAN": 0.14, "PBEsol": 0.14}, "parts_of_PBEsol's_change_eV": {"initial_state": 0.21, "final_state": -0.07}, "size_check_eV": 0.07}, {"atom": "Si131", "which": "3.1 Å from the defect's centre", "place": "6.9 Å into the amorphous Si₃N₄ from interface 1", "bonds_angstrom": {"N50": 1.669, "N60": 1.741, "N70": 1.79, "N2": 1.823}, "iao_charge": 1.5, "Si 2p shift, eV": {"HSE06": 0.58, "r²SCAN": 0.58, "PBEsol": 0.55}, "parts_of_PBEsol's_shift_eV": {"initial_state": 0.55, "final_state": 0.0}, "change_eV": {"HSE06": 0.03, "r²SCAN": 0.03, "PBEsol": 0.02}, "parts_of_PBEsol's_change_eV": {"initial_state": 0.03, "final_state": -0.01}, "size_check_eV": 0.11}], "near_atoms_angstrom": {"Si103": [0.28, 1.25, 0.25], "Si185": [-0.82, -0.19, -1.36], "N62": [1.98, 1.08, 0.73], "N59": [-0.64, 1.62, 1.71], "N25": [-2.35, -0.57, 1.02], "N70": [-1.15, -1.96, -1.34], "N31": [-2.11, 0.99, -1.25], "Si144": [-1.57, 0.28, 2.24], "N63": [1.79, 0.95, -1.9], "N55": [-0.01, 2.76, -0.63], "N2": [1.82, -1.86, -1.22], "N60": [0.0, -0.49, -2.92], "Si131": [0.36, -2.08, -2.29], "N42": [-0.14, -0.25, 3.16], "Si174": [-3.25, 0.46, 0.0], "Si139": [2.83, 1.55, -0.73], "Si115": [2.74, -0.55, -1.84]}, "PBEsol's initial-state changes of the near atoms' lines, with no hole, eV": {"Si103 2p": 0.43, "Si185 2p": 0.24, "N62 1s": 0.33, "N59 1s": 0.8, "N25 1s": 0.5, "N70 1s": 0.33, "N31 1s": 0.2, "Si144 2p": 0.84, "N63 1s": 0.21, "N55 1s": 0.05, "N2 1s": 0.31, "N60 1s": 0.17, "Si131 2p": 0.03, "N42 1s": 0.53, "Si174 2p": 0.34, "Si139 2p": 0.19, "Si115 2p": 0.17}}, {"charge": "−1", "net_spin_moment_mu_B": 0, "Fermi levels at which our DFT code's HSE06 has it lowest of the charges that stayed at the defect, in eV over the valence edge of amorphous Si₃N₄ where that layer comes nearest, in a gap of 4.44 eV": [3.06, 3.84], "place": "4.6 Å into the amorphous Si₃N₄ from interface 1", "new_bonds_angstrom": {"Si103–Si185": 2.38}, "atoms_with_a_hole": [{"atom": "Si185", "which": "1.6 Å from the defect's centre", "place": "6.0 Å into the amorphous Si₃N₄ from interface 1", "bonds_angstrom": {"N31": 1.762, "N60": 1.808, "N70": 1.819, "Si103": 2.379}, "iao_charge": 1.05, "Si 2p shift, eV": {"HSE06": -1.1, "r²SCAN": -1.17, "PBEsol": -1.04}, "parts_of_PBEsol's_shift_eV": {"initial_state": -0.62, "final_state": -0.42}, "change_eV": {"HSE06": -1.15, "r²SCAN": -1.21, "PBEsol": -1.1}, "parts_of_PBEsol's_change_eV": {"initial_state": -0.67, "final_state": -0.43}, "size_check_eV": 0.0}, {"atom": "N63", "which": "2.9 Å from the defect's centre", "place": "6.5 Å into the amorphous Si₃N₄ from interface 1", "bonds_angstrom": {"Si139": 1.687, "Si129": 1.689, "Si115": 1.781}, "bond_angles_degrees": [84, 86, 155], "iao_charge": -1.18, "N 1s shift, eV": {"HSE06": -1.35, "r²SCAN": -1.34, "PBEsol": -1.24}, "parts_of_PBEsol's_shift_eV": {"initial_state": -1.25, "final_state": 0.01}, "change_eV": {"HSE06": -0.42, "r²SCAN": -0.42, "PBEsol": -0.39}, "parts_of_PBEsol's_change_eV": {"initial_state": -0.27, "final_state": -0.12}, "size_check_eV": 0.02}, {"atom": "Si131", "which": "3.1 Å from the defect's centre", "place": "6.9 Å into the amorphous Si₃N₄ from interface 1", "bonds_angstrom": {"N50": 1.679, "N60": 1.744, "N70": 1.779, "N2": 1.819}, "iao_charge": 1.5, "Si 2p shift, eV": {"HSE06": -0.05, "r²SCAN": -0.05, "PBEsol": -0.05}, "parts_of_PBEsol's_shift_eV": {"initial_state": -0.02, "final_state": -0.03}, "change_eV": {"HSE06": -0.61, "r²SCAN": -0.6, "PBEsol": -0.57}, "parts_of_PBEsol's_change_eV": {"initial_state": -0.55, "final_state": -0.02}, "size_check_eV": 0.02}], "near_atoms_angstrom": {"Si103": [0.46, 1.25, 0.08], "Si185": [-0.77, -0.14, -1.41], "Si144": [-0.5, -0.58, 1.45], "N59": [-0.4, 1.27, 1.53], "N62": [2.14, 1.09, 0.64], "N31": [-2.08, 1.03, -1.22], "N70": [-1.14, -1.92, -1.42], "N25": [-2.33, -0.58, 1.13], "N63": [1.9, 0.99, -1.93], "N2": [1.86, -1.84, -1.23], "N55": [0.06, 2.82, -0.66], "N60": [0.07, -0.48, -2.97], "Si131": [0.4, -2.04, -2.29], "Si174": [-3.13, 0.5, 0.14], "N42": [-0.13, -0.45, 3.27], "Si113": [0.12, 1.24, 3.12], "Si150": [-1.39, 2.64, -1.59]}, "PBEsol's initial-state changes of the near atoms' lines, with no hole, eV": {"Si103 2p": -0.86, "Si185 2p": -0.67, "Si144 2p": -1.88, "N59 1s": -1.1, "N62 1s": -0.61, "N31 1s": -0.59, "N70 1s": -0.35, "N25 1s": -1.18, "N63 1s": -0.27, "N2 1s": -0.32, "N55 1s": -0.76, "N60 1s": -0.51, "Si131 2p": -0.55, "Si174 2p": -0.65, "N42 1s": -1.16, "Si113 2p": -0.89, "Si150 2p": -0.62}}, {"charge": "−2", "net_spin_moment_mu_B": 1, "hirshfeld_spins_in_dft's_HSE06": {"Si144": 0.55}, "Fermi levels at which our DFT code's HSE06 has it lowest of the charges that stayed at the defect, in eV over the valence edge of amorphous Si₃N₄ where that layer comes nearest, in a gap of 4.44 eV": [3.85, 4.2], "place": "4.6 Å into the amorphous Si₃N₄ from interface 1", "broken_bonds_angstrom": {"N59–Si144": 3.1}, "atoms_with_a_hole": [{"atom": "Si185", "which": "3.4 Å from the defect's centre", "place": "6.3 Å into the amorphous Si₃N₄ from interface 2", "bonds_angstrom": {"N60": 1.804, "N70": 1.938, "N31": 2.124}, "bond_angles_degrees": [81, 97, 116], "iao_charge": 0.59, "Si 2p shift, eV": {"HSE06": -2.52, "r²SCAN": -2.6, "PBEsol": -2.34}, "parts_of_PBEsol's_shift_eV": {"initial_state": -2.13, "final_state": -0.21}, "change_eV": {"HSE06": -2.57, "r²SCAN": -2.64, "PBEsol": -2.4}, "parts_of_PBEsol's_change_eV": {"initial_state": -2.17, "final_state": -0.23}, "size_check_eV": 0.0}, {"atom": "N63", "which": "2.7 Å from the defect's centre", "place": "6.5 Å into the amorphous Si₃N₄ from interface 1", "bonds_angstrom": {"Si139": 1.687, "Si129": 1.689, "Si115": 1.751}, "bond_angles_degrees": [85, 87, 153], "iao_charge": -1.19, "N 1s shift, eV": {"HSE06": -1.98, "r²SCAN": -1.95, "PBEsol": -1.86}, "parts_of_PBEsol's_shift_eV": {"initial_state": -2.01, "final_state": 0.15}, "change_eV": {"HSE06": -1.05, "r²SCAN": -1.03, "PBEsol": -1.0}, "parts_of_PBEsol's_change_eV": {"initial_state": -1.03, "final_state": 0.03}, "size_check_eV": -0.02}, {"atom": "Si131", "which": "3.1 Å from the defect's centre", "place": "6.9 Å into the amorphous Si₃N₄ from interface 2", "bonds_angstrom": {"N60": 1.709, "N50": 1.72, "N70": 1.754, "N2": 1.838}, "iao_charge": 1.5, "Si 2p shift, eV": {"HSE06": -0.77, "r²SCAN": -0.76, "PBEsol": -0.73}, "parts_of_PBEsol's_shift_eV": {"initial_state": -0.66, "final_state": -0.07}, "change_eV": {"HSE06": -1.32, "r²SCAN": -1.31, "PBEsol": -1.25}, "parts_of_PBEsol's_change_eV": {"initial_state": -1.18, "final_state": -0.07}, "size_check_eV": -0.01}], "near_atoms_angstrom": {"Si144": [-0.55, -0.34, 1.13], "Si103": [0.24, 1.8, 0.75], "N62": [1.99, 1.27, 0.83], "N25": [-2.31, -0.56, 1.0], "N31": [-2.11, 0.99, -1.31], "N63": [1.72, 0.91, -1.92], "N2": [1.75, -1.85, -1.2], "N55": [0.0, 2.81, -0.64], "N42": [-0.19, -0.15, 2.9], "N70": [-1.39, -1.92, -1.83], "Si131": [0.29, -1.99, -2.32], "Si174": [-3.14, 0.5, 0.02], "Si139": [2.71, 1.55, -0.71], "Si115": [2.7, -0.54, -1.82], "N60": [0.06, -0.59, -3.27], "Si150": [-1.42, 2.54, -1.62], "N59": [-0.28, 2.6, 2.09], "Si185": [-1.69, -0.34, -2.91]}, "PBEsol's initial-state changes of the near atoms' lines, with no hole, eV": {"Si144 2p": -1.81, "Si103 2p": -1.8, "N62 1s": -1.04, "N25 1s": -1.32, "N31 1s": -1.6, "N63 1s": -1.03, "N2 1s": -0.77, "N55 1s": -1.12, "N42 1s": -1.1, "N70 1s": -1.04, "Si131 2p": -1.18, "Si174 2p": -1.15, "Si139 2p": -0.94, "Si115 2p": -0.93, "N60 1s": -1.56, "Si150 2p": -1.38, "N59 1s": -2.18, "Si185 2p": -2.17}}, {"charge": "−3", "net_spin_moment_mu_B": 0, "Fermi levels at which our DFT code's HSE06 has it lowest of the charges that stayed at the defect, in eV over the valence edge of amorphous Si₃N₄ where that layer comes nearest, in a gap of 4.44 eV": [4.21, 4.44], "place": "4.6 Å into the amorphous Si₃N₄ from interface 1", "new_bonds_angstrom": {"N63–Si103": 2.02, "Si111–Si115": 2.21}, "broken_bonds_angstrom": {"N44–Si111": 2.91}, "atoms_with_a_hole": [{"atom": "Si185", "which": "3.5 Å from the defect's centre", "place": "6.2 Å into the amorphous Si₃N₄ from interface 2", "bonds_angstrom": {"N60": 1.795, "N70": 1.917, "N31": 2.07}, "bond_angles_degrees": [82, 97, 110], "iao_charge": 0.57, "Si 2p shift, eV": {"HSE06": -3.2, "r²SCAN": -3.24, "PBEsol": -2.94}, "parts_of_PBEsol's_shift_eV": {"initial_state": -2.74, "final_state": -0.2}, "change_eV": {"HSE06": -3.25, "r²SCAN": -3.28, "PBEsol": -3.0}, "parts_of_PBEsol's_change_eV": {"initial_state": -2.78, "final_state": -0.22}, "size_check_eV": 0.16}, {"atom": "N63", "which": "2.4 Å from the defect's centre", "place": "6.1 Å into the amorphous Si₃N₄ from interface 1", "bonds_angstrom": {"Si139": 1.737, "Si129": 1.749, "Si115": 1.931, "Si103": 2.016}, "iao_charge": -1.08, "N 1s shift, eV": {"HSE06": -1.88, "r²SCAN": -1.85, "PBEsol": -1.72}, "parts_of_PBEsol's_shift_eV": {"initial_state": -1.56, "final_state": -0.16}, "change_eV": {"HSE06": -0.95, "r²SCAN": -0.93, "PBEsol": -0.87}, "parts_of_PBEsol's_change_eV": {"initial_state": -0.58, "final_state": -0.29}, "size_check_eV": -0.03}, {"atom": "Si131", "which": "3.1 Å from the defect's centre", "place": "6.8 Å into the amorphous Si₃N₄ from interface 2", "bonds_angstrom": {"N2": 1.661, "N60": 1.708, "N70": 1.728, "N50": 1.737}, "iao_charge": 1.49, "Si 2p shift, eV": {"HSE06": -2.5, "r²SCAN": -2.44, "PBEsol": -2.31}, "parts_of_PBEsol's_shift_eV": {"initial_state": -2.29, "final_state": -0.02}, "change_eV": {"HSE06": -3.05, "r²SCAN": -2.99, "PBEsol": -2.83}, "parts_of_PBEsol's_change_eV": {"initial_state": -2.82, "final_state": -0.01}, "size_check_eV": 0.04}], "near_atoms_angstrom": {"Si103": [0.66, 1.27, 0.11], "Si144": [-0.63, 0.02, 1.32], "N59": [-0.32, 1.74, 1.62], "N63": [1.73, 0.72, -1.51], "N25": [-2.24, -0.53, 1.02], "N2": [1.21, -2.02, -1.15], "N31": [-2.05, 1.04, -1.36], "N62": [2.27, 1.24, 0.81], "N55": [0.14, 2.72, -0.77], "N42": [-0.06, -0.35, 2.97], "Si131": [0.08, -1.95, -2.37], "Si174": [-3.04, 0.54, -0.02], "N70": [-1.61, -1.83, -2.03], "N60": [0.02, -0.47, -3.21], "Si115": [2.8, -0.89, -1.46], "Si150": [-1.35, 2.59, -1.64], "Si113": [0.27, 1.38, 3.14], "Si185": [-1.74, -0.19, -3.0]}, "PBEsol's initial-state changes of the near atoms' lines, with no hole, eV": {"Si103 2p": -1.4, "Si144 2p": -1.89, "N59 1s": -1.83, "N63 1s": -0.58, "N25 1s": -1.49, "N2 1s": -2.73, "N31 1s": -1.94, "N62 1s": -1.79, "N55 1s": -1.76, "N42 1s": -1.37, "Si131 2p": -2.82, "Si174 2p": -1.69, "N70 1s": -2.03, "N60 1s": -2.39, "Si115 2p": -1.57, "Si150 2p": -1.79, "Si113 2p": -1.53, "Si185 2p": -2.78}}], "agreement_of_the_functionals_on_the_changes": {"margin": 0.1, "all methods": {"on_each_atom's_sign": {"agree": 10, "disagree": 0, "too_close_to_tell": 2}, "on_each_pair's_order": {"agree": 63, "disagree": 0, "too_close_to_tell": 3}}, "r²SCAN against HSE06": {"on_each_atom's_sign": {"agree": 10, "disagree": 0, "too_close_to_tell": 2}, "on_each_pair's_order": {"agree": 63, "disagree": 0, "too_close_to_tell": 3}, "mean_difference": -0.00917, "mean_absolute_difference_as_percent_of_the_mean_size": 2.4, "mean_absolute_difference_in_changes_between_atoms_as_percent_of_their_mean_size": 3.3}, "PBEsol against HSE06": {"on_each_atom's_sign": {"agree": 10, "disagree": 0, "too_close_to_tell": 2}, "on_each_pair's_order": {"agree": 64, "disagree": 0, "too_close_to_tell": 2}, "mean_difference": 0.0775, "mean_absolute_difference_as_percent_of_the_mean_size": 6.8, "mean_absolute_difference_in_changes_between_atoms_as_percent_of_their_mean_size": 7.4}}, "median minutes for one hole on 32 CPUs, with each functional starting from the last one's orbitals": {"PBEsol": 3.5, "r²SCAN": 4.0, "HSE06": 16.9}, "run_times": ["single points of the ground state in VASP, in PBEsol, then r²SCAN, then HSE06, 5 runs (263 to 264 atoms): 1,500 to 3,114 s each on 32 vCPUs (AMD EPYC, Intel Xeon).", "single points with a core hole in VASP, in PBEsol, then r²SCAN, then HSE06, 24 runs (263 to 264 atoms): 1,031 to 2,721 s each on 32 vCPUs (AMD EPYC, Intel Xeon)."]}